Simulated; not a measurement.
{"formula": "PaPuO6", "space_group": "I4/m", "property": "effective masses", "method": {"name": "r²SCAN without spin–orbit coupling or phonons, as the bare bands' conductivity masses, averaged over each edge's carriers at 300 K", "program": "The DFT code and BoltzTraP2 26.3.1", "known_error": "We have no test on magnets or on bands as narrow as its electrons', whose masses depend strongly on the functional, and whose real carriers often hop as small polarons."}, "notes": ["A carrier's mass is the harmonic mean over directions.", "The distance to the next band is the least at one k-point, among the states within 0.1 eV of the edge.", "The masses are averaged over magnetic domains.", "The moments are held in their order, which a real crystal may have lost at 300 K. Another order, even of nearly the same energy, can halve or double a heavy mass.", "Values are capped at 50 mₑ. A heavier mass is only rough, and the interpolation's noise can make it far too light.", "In reality an actinide's 5f bands are much changed by spin–orbit coupling and by correlation, which are left out, so the figures for any edge that is made of them are only a rough guide.", "The remaining notes are on the crystal's structure and ground state.", "Few compounds of Pa have been made, so a missing competing phase is likelier than usual.", "A partly filled 5f shell has several states in r²SCAN, and a calculation can end in one that is up to 0.1 eV per atom above the lowest, with another gap and another ranking of the magnetic orders.", "r²SCAN puts the filled 5f levels of plutonium too high and the empty ones too low, so the real gap may be much wider than r²SCAN's, as it was by 1.5 to 2 eV in our tests of three dioxides.", "With spin–orbit coupling a gap in r²SCAN is usually too narrow, so it needn't be nearer the real one than the gap without.", "r²SCAN can choose the wrong magnetic order, or give one to a crystal that really has none."], "caution": "Some of these results are doubtful; see the notes after them.", "structure": {"cell": {"a": 5.867, "c": 8.359}, "sites": [["Pa", "2a", 0, 0, 0], ["Pu", "2b", 0, 0, 0.5], ["O", "4e", 0, 0, 0.2345], ["O", "8h", 0.2363, 0.3129, 0]], "relaxed_in": "r²SCAN", "starting_structure": "a calculated one from the Alexandria database"}, "values": {"electron_mass_mₑ": 8.7, "electron_masses_by_direction_mₑ": {"in the ab plane": 6.0, "along c": "over 50"}, "electron_density_of_states_mass_mₑ": 14, "effective_density_of_conduction_states_at_300_K_per_cm3": 1.4e+21, "distance_to_the_next_conduction_band_of_its_spin_eV": 0.01, "hole_mass_mₑ": 0.94, "hole_masses_by_direction_mₑ": {"in the ab plane": 1.9, "along c": 0.46}, "hole_density_of_states_mass_mₑ": 1.2, "effective_density_of_valence_states_at_300_K_per_cm3": 3.2e+19, "distance_to_the_next_valence_band_of_its_spin_eV": 0.35}, "ground_state": {"method": "r²SCAN", "program": "dft", "energy_above_hull_meV_per_atom": 129, "magnetic_order": "antiferromagnetic"}, "notes_on_the_results": {"notes": ["Electrons: 6.02 mₑ in the ab plane and 89 along c, with a harmonic mean of 8.74. Their density-of-states mass, with all bands and valleys, is 14.5 mₑ. At the edge's own wavevector, the next band of its spin lies 0.11 eV higher. Among the states within 0.1 eV of the edge, that vertical distance falls to about 0.01 eV.", "The gap of these bands, 1.53 eV, is well under HSE06's, 2.61, so their edges may be other states than the real ones, or have other shapes.", "The magnetic cell is twice as large as the crystal's primitive cell. That folds the bands, so the next band can be the same one, brought from another wavevector.", "The remaining notes are on the crystal's structure and ground state.", "The ground state's moments on plutonium are the spins alone, without the orbital moments that spin–orbit coupling brings. The real moments on plutonium, and their order, may be quite different, or they may vanish."]}, "run_times": {"this_property": ["r²SCAN single point with band energies, 5 runs (16 atoms, 256 k-points, spin-polarised): from 3.7 min to 5.5 min (both of those: bands at 320 k-points) on 16 vCPUs (Intel Xeon), summing to 23 min.", "BoltzTraP2, band interpolation and Boltzmann transport (16 atoms, 16 bands, 628 irreducible k-points): 12 s on 4 vCPUs (Intel Xeon).", "Together these used 6.1 vCPU-hours."]}}